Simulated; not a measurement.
{"material": "amorphous Ta₆₇Bi₁₇Si₁₆ oxide", "nominal_atomic_percent": {"Bi": 5.23, "O": 69.23, "Si": 4.92, "Ta": 20.62}, "how_its_cells_were_made": "The learned potential PET-MAD-S 1.6 cooled 6 melts of about 101 atoms (starting temperature 3900 to 4500 K) at 85 to 98 K/ps, with its pressure corrected to DFT's, to 45% of their starting temperature, and then to 300 K in a few ps. VASP, in r²SCAN+rVV10 without spin, then relaxed each glass's atoms and volume at 0 K. Springs kept the hot anions from pairing. So fast a quench leaves more disorder than a real glass has, and the composition may really crystallise or unmix.", "cell": "Number 2 of 6. One cell's values scatter about the glass's.", "atoms_in_the_cell": {"Bi": 5, "O": 70, "Si": 5, "Ta": 21}, "structure": {"method": "A learned potential's quench, last relaxed in r²SCAN+rVV10 by our DFT code.", "cubic_cell_side_angstrom": 11.318, "positions_angstrom": {"Bi": [[6.85, 9.69, 5.69], [10.12, 1.88, 3.66], [5.62, 4.0, 5.05], [11.0, 7.62, 0.92], [7.4, 7.92, 10.6]], "O": [[3.35, 10.05, 6.18], [5.83, 4.92, 1.99], [9.09, 4.44, 7.19], [10.41, 4.18, 4.82], [1.91, 3.67, 4.67], [4.55, 3.06, 0.42], [5.36, 0.36, 4.98], [7.38, 0.09, 6.85], [0.83, 6.04, 5.44], [4.63, 7.87, 5.88], [2.65, 0.02, 9.43], [9.55, 8.52, 10.88], [4.83, 0.03, 10.82], [2.8, 7.9, 9.23], [6.02, 7.16, 3.3], [9.21, 9.42, 2.25], [4.68, 9.87, 8.53], [3.81, 5.66, 4.76], [2.7, 5.07, 11.03], [10.71, 4.29, 9.16], [0.19, 8.77, 5.33], [0.77, 3.67, 6.98], [2.63, 0.84, 0.9], [4.47, 4.48, 8.83], [4.9, 7.11, 8.27], [9.73, 3.75, 2.41], [8.88, 9.76, 5.15], [1.98, 5.55, 8.71], [6.95, 10.44, 3.34], [8.95, 3.94, 11.07], [2.24, 7.58, 4.15], [6.61, 5.69, 5.95], [8.47, 0.95, 2.68], [10.31, 7.49, 3.34], [6.88, 9.56, 0.48], [1.54, 1.26, 7.51], [0.3, 9.04, 9.35], [3.53, 6.43, 2.32], [4.47, 1.14, 2.86], [7.96, 5.77, 8.84], [0.41, 6.5, 10.44], [0.37, 10.21, 0.58], [7.01, 2.58, 4.12], [9.46, 10.5, 8.63], [9.85, 5.89, 1.32], [7.68, 8.1, 7.11], [11.11, 10.83, 3.4], [1.98, 7.83, 6.94], [9.13, 11.21, 0.08], [3.86, 3.05, 6.72], [6.39, 0.85, 1.39], [0.27, 1.66, 2.08], [2.44, 1.11, 5.0], [0.19, 4.0, 0.39], [0.53, 5.51, 2.88], [6.48, 3.13, 6.8], [8.98, 2.17, 8.52], [2.96, 4.02, 2.34], [7.43, 6.83, 1.0], [4.85, 1.19, 8.52], [6.84, 3.27, 9.45], [1.8, 2.63, 9.71], [4.39, 9.33, 3.75], [8.04, 5.59, 3.28], [0.14, 0.59, 9.74], [2.34, 10.61, 3.1], [9.39, 6.32, 5.49], [4.84, 6.28, 11.06], [10.9, 6.61, 7.67], [10.11, 0.94, 6.07]], "Si": [[6.86, 6.15, 2.32], [4.26, 11.22, 9.32], [10.01, 4.31, 0.92], [1.27, 7.61, 5.45], [1.52, 1.13, 9.1]], "Ta": [[4.1, 4.92, 1.12], [4.29, 7.47, 3.98], [5.43, 2.96, 8.27], [0.88, 7.38, 8.81], [9.92, 5.58, 3.56], [3.82, 6.12, 9.49], [3.8, 8.53, 7.45], [9.04, 0.62, 7.46], [4.48, 1.28, 0.91], [8.03, 6.31, 6.89], [2.21, 5.22, 3.65], [2.18, 2.53, 6.19], [1.14, 0.06, 1.87], [6.42, 0.98, 3.38], [7.98, 10.63, 1.53], [10.21, 9.32, 4.01], [8.67, 3.96, 9.18], [1.05, 4.34, 10.06], [10.43, 10.38, 10.28], [3.61, 10.97, 4.55], [10.84, 4.95, 6.56]]}}, "density": {"method": "The volume that VASP's r²SCAN+rVV10 gave after the learned potential's quench.", "known_error": "It was 4% from the measured density (root mean square) in 45 oxide glasses and dense films.", "g_per_cm3": 6.99}, "thermal_conductivity": {"method": "Calculated by the harmonic theory of Allen and Feldman, in r²SCAN+rVV10 without spin, by our plane-wave PAW DFT code. That relaxed the cell's atoms again at its volume, to 0.003 eV/Å, and found its force constants by perturbation theory, at 500 eV and Γ. They were interpolated to 4×4×4 wavevectors, with the long-ranged forces of the Born charges. A mode's diffusivity sums its couplings to the others by the heat flux, and we gave that sum's delta function a Gaussian's standard deviation of 1.1 meV, which is four spacings of the lower half of the modes. The modes have Bose–Einstein statistics, and the structure is frozen at every temperature. Anharmonicity, the long free paths of sound waves, any electrons' heat and a film's interfaces are left out.", "known_error": "It usually reads low, and it failed its check on films. For about 55 bulk oxide glasses at room temperature, it gave a median 0.8 of the measured value, and 0.65 to 1.1 for eight in ten. About a quarter of those were measured as diffusivities, which we multiplied by our own heat capacities. For 19 oxide and nitride films the median was 0.8 too, but that range was 0.5 to 1.6, and it predicted the changes between one laboratory's films no better than assuming none. In–Zn and In–Ga–Zn oxides read 0.45 to 0.75, and no oxide of Hf or Zr could be checked. Other temperatures are nearly unchecked, and the cold values can be much lower still, as Si₃N₄'s was at 100 K.", "at_300_k_w_per_m_k": 0.561, "along_x_y_and_z_at_300_k_w_per_m_k": [0.55, 0.542, 0.59], "by_temperature_w_per_m_k": {"100 K": 0.299, "150 K": 0.396, "200 K": 0.467, "250 K": 0.52, "300 K": 0.561, "400 K": 0.616, "500 K": 0.649, "600 K": 0.67}}, "dielectric_response": {"method": "Perturbation theory in r²SCAN+rVV10 by our DFT code, on a shifted 2×2×2 mesh, with the ions' part from the harmonic modes at Γ. One soft mode can dominate that part in a cell.", "known_error": "These weren't themselves checked against measurements. In 356 oxide cells both constants were a median 2% above those of a method in VASP, whose static constant erred by about 25% against measured oxides. That one was 1.6 to 1.8 times too high for five of nine films with much La or Zr, and only 0.4 to 0.6 of the four highest measured constants, those of Nb₂O₅, SrTa₂O₆, LaLuO₃ and a bismuth borate.", "electronic_dielectric_constant": 4.03, "static_dielectric_constant": 16.5, "mean_born_charges_e": {"Bi": 4.28, "O": -2.37, "Si": 4.01, "Ta": 5.91}}, "run_times": ["r²SCAN+rVV10 relaxation, perturbation theory with a field and Allen–Feldman sums in our DFT code (101 atoms): 650 s on 16 vCPUs (AMD EPYC)."]}